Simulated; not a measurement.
{"formula": "Ba3Ti2O7", "space_group": "Fmm2", "property": "refractive index and optical absorption", "method": {"name": "r²SCAN by independent particles, moved to HSE06's gap, without excitons, local fields, phonons or spin–orbit coupling", "program": "dft", "known_error": "In our tests on 54 crystals with direct gaps over 1.2 eV, it missed the refractive index measured below the gap by 3% on average, while Abbe numbers were about a quarter too high, and absorption near the edge was often only half the measured."}, "notes": ["The onsets share the error of HSE06's gap. In our tests on 25 oxides of early transition metals to which it gave 2 to 4 eV, HSE06 missed the measured gap, mostly an edge of absorption, by 0.4 eV on average, and was usually too wide.", "Coordinates of k are in the reciprocal axes of the conventional cell.", "The remaining notes are on the crystal's structure and ground state.", "The gap in r²SCAN is typically 20 to 30% too narrow, by our tests."], "structure": {"cell": {"a": 5.697, "b": 21.234, "c": 5.714}, "sites": [["Ba", "4a", 0, 0, 0], ["Ba", "8c", 0, 0.1835, 0.0013], ["Ti", "8c", 0, 0.0949, 0.4881], ["O", "4a", 0, 0, 0.515], ["O", "8c", 0, 0.1861, 0.5145], ["O", "16e", 0.2449, 0.0945, 0.266]], "relaxed_in": "r²SCAN", "starting_structure": "a calculated one from the Materials Project"}, "values": {"refractive_index_at_long_wavelengths": 2.14, "electronic_permittivity": 4.58, "refractive_index_at_589_nm": 2.21, "refractive_index_at_589_nm_by_polarisation": {"along a": 2.2, "along b": 2.25, "along c": 2.17}, "birefringence_at_long_wavelengths": 0.067, "birefringence_at_589_nm": 0.079, "abbe_number": 24, "onset_of_direct_absorption_at_1_per_μm_eV": 4.14, "onset_above_band_gap_eV": 0.27, "onset_of_direct_absorption_at_10_per_μm_eV": 4.49, "direct_absorption_at_589_nm_per_μm": 0, "efficiency_of_an_ideal_solar_cell_0.5_μm_thick_by_direct_absorption_percent": 0.0}, "ground_state": {"method": "r²SCAN", "program": "dft", "energy_above_hull_meV_per_atom": 5, "magnetic_order": "none"}, "notes_on_the_results": {"notes": ["Every transition is moved up by 1.08 eV, which makes the least direct gap 4.04 eV, as in HSE06. The band gap in HSE06 is 3.88 eV, and without phonons nothing is absorbed between the two.", "The transition across r²SCAN's least direct gap, at the zone-boundary point k = (0, 1, 0), is weak: its Kane energy 2|p|²/m is 0.12 eV, as a mean over polarisations (0.14 along a, 0.00 along b and 0.23 along c). That is summed over the 2 transitions within about 0.03 eV of the lowest. The first transition at that point whose mean Kane energy is 1 eV or more lies 0.50 eV higher.", "Some polarisation reaches 1 per μm at 4.08 eV, and at 4.39 eV all of them do, a spread of 0.31 eV. By axis, it is first reached at 4.09 eV along a, 4.39 eV along b and 4.09 eV along c.", "Up to 11 eV, the mean ε₂, smoothed, has peaks of 6.5 at 5.9 eV and 6.1 at 8.7 eV."]}, "run_times": {"this_property": ["HSE06 single point with band energies (12 atoms, 64 k-points, bands at 2 k-points): 14 min on 16 vCPUs (AMD EPYC).", "r²SCAN single point with independent-particle optics, 2 runs (12 atoms, 96 k-points): 25 s (1 k-point for the optics, 45 empty bands) and 3.8 min (63 empty bands) on 4 vCPUs (AMD EPYC).", "Together these used 4.0 vCPU-hours."]}}